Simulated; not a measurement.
{"formula": "Cs2NaGdP2", "space_group": "Ibam", "property": "refractive index and optical absorption", "method": {"name": "r²SCAN+rVV10 by independent particles, moved to HSE06's gap, without excitons, local fields, phonons or spin–orbit coupling", "program": "dft", "known_error": "We have no test on magnets, and in our tests on 54 other crystals with direct gaps over 1.2 eV, it missed the refractive index measured below the gap by 3% on average."}, "notes": ["In a magnet one shift for all transitions is crude, and those within an ion's own shell, which colour many such crystals, are missing. r²SCAN+rVV10 misplaces the f levels of Gd, so the transitions from or to them are unreliable.", "The onsets share the error of HSE06's gap. In our tests on 150 semiconductors to which it gave 1 to 4 eV, HSE06 missed the measured gap by 0.3 eV on average, and was up to about 1 eV too narrow in ionic ones.", "Coordinates of k are in the reciprocal axes of the conventional cell.", "The remaining notes are on the crystal's structure and ground state.", "The gap in r²SCAN+rVV10 is typically 20 to 30% too narrow, by our tests.", "r²SCAN+rVV10 can choose the wrong magnetic order, or give one to a crystal that really has none."], "caution": "Some of these results are doubtful; see the notes after them.", "structure": {"cell": {"a": 7.077, "b": 15.966, "c": 7.101}, "sites": [["Cs", "8j", 0.2053, 0.1839, 0], ["Na", "4a", 0, 0, 0.25], ["Gd", "4b", 0.5, 0, 0.25], ["P", "8j", 0.2237, 0.4107, 0]], "relaxed_in": "r²SCAN+rVV10", "starting_structure": "a calculated one, made by putting other elements into a structure from the Materials Project or the Crystallography Open Database and relaxing it with the learned potential PET-OMat"}, "values": {"refractive_index_at_long_wavelengths": 2.42, "electronic_permittivity": 5.85, "refractive_index_at_589_nm": 2.81, "refractive_index_at_589_nm_by_polarisation": {"along a": 2.65, "along b": 2.7, "along c": 3.07}, "birefringence_at_long_wavelengths": 0.171, "birefringence_at_589_nm": 0.417, "abbe_number": null, "onset_of_direct_absorption_at_1_per_μm_eV": 2.2, "onset_above_band_gap_eV": 0.41, "onset_of_direct_absorption_at_10_per_μm_eV": 2.45, "direct_absorption_at_589_nm_per_μm": 0.36, "efficiency_of_an_ideal_solar_cell_0.5_μm_thick_by_direct_absorption_percent": 15.8}, "ground_state": {"method": "r²SCAN+rVV10", "program": "dft", "energy_above_hull_meV_per_atom": 0, "magnetic_order": "ferromagnetic", "kind_of_order_is_decided_in_this_method": false}, "notes_on_the_results": {"notes": ["Every transition is moved up by 0.38 eV, which makes the least direct gap 1.97 eV, as in HSE06. The band gap in HSE06 is 1.79 eV, and without phonons nothing is absorbed between the two.", "The transition across r²SCAN+rVV10's least direct gap, at a point near k = (0.5, 0, 0), is weak: its Kane energy 2|p|²/m is 0.11 eV, as a mean over polarisations (0.00 along a, 0.34 along b and 0.00 along c). The first transition at that point whose mean Kane energy is 1 eV or more lies 0.46 eV higher.", "Some polarisation reaches 1 per μm at 2.16 eV, and at 2.43 eV all of them do, a spread of 0.27 eV. By axis, it is first reached at 2.43 eV along a, 2.30 eV along b and 2.16 eV along c.", "Up to 9 eV, the mean ε₂, smoothed by 0.1 eV, has a peak of 9.5 at 4.4 eV.", "Light of 589 nm lies above the direct gap, so the index there is the real part of a complex one, which we haven't tested and which can change fast with the wavelength. The mean index rises by 0.2213 from 656 to 486 nm, for an Abbe number of 8.2, which doesn't count, since the crystal absorbs at or near those wavelengths.", "Sunlight (AM1.5G) offers 19.9 mA/cm² above the band gap of 1.79 eV, of which a film 500 nm thick on a mirror, with no reflection at its front, absorbs 11.6 by direct transitions. With only the radiative loss of a perfect absorber with that gap, a film's efficiency would be 15.8%.", "The remaining notes are on the crystal's structure and ground state.", "The magnetic order is undecided, since the lowest states are too close to rank with confidence.", "The gap depends on the order: in r²SCAN+rVV10 and on the same k-points, another state, with opposed spins and no net moment, has a gap that is 0.16 eV wider."]}, "run_times": {"this_property": ["HSE06 single point with band energies (12 atoms, 16 k-points, bands at 4 k-points, spin-polarised): 56 s on 16 vCPUs (Intel Xeon).", "PBEsol+U single point (12 atoms, 9 k-points, spin-polarised): 16 s on 4 vCPUs (Intel Xeon).", "HSE06 single point (12 atoms, 16 k-points, spin-polarised): 23 s on 16 vCPUs (Intel Xeon).", "r²SCAN+rVV10 single point with independent-particle optics (12 atoms, 128 k-points, 156 bands, k·p interpolation between the k-points, spin-polarised): 1.7 min on 16 vCPUs (Intel Xeon).", "r²SCAN+rVV10 single point with independent-particle optics (12 atoms, 128 k-points, 1 k-point for the optics, 49 empty bands, spin-polarised): 51 s on 16 vCPUs (AMD EPYC).", "Together these used 63 vCPU-minutes."]}}